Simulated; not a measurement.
{"material": "amorphous SiO₂/largely crystalline HfO₂ with an oxide layer of 75% Ge and 25% Gd", "family": "dipole layers between amorphous silica and largely crystalline hafnia", "design": {"dopant": "Gd", "codopant": "Ge", "share": 75}, "added_cations_1e14_per_cm2": {"Gd": 1.81, "Ge": 5.44}, "method": "Learned potentials made this structure. NEP89 quenched the two films, and PET-MAD relaxed them, and then, with every mass set to 25 u, melted the middle of the stack at 5000 K, held it at 3200 K for 4.5 ps, cooled it to 1400 K in 9 ps and then to 100 K, and relaxed it. r²SCAN in VASP at 420 eV (PAW, Γ point, dipole correction) then relaxed it for up to 12 steps, towards 0.12 eV/Å. Atoms tagged 0 stayed where the potentials put them, and those tagged 2 moved as one body. A threshold shift is the vacuum step of a blank, which is the same stack with a layer of HfO₂, less this stack's. The learned potential is poor for open 4f shells, so it melted Y in place of Gd, and only the DFT relaxation tells the two apart. There Gd is trivalent, with its 4f electrons held in the core, so their levels are left out of the gap. Our DFT code has no PAW file of Eu, Gd or Yb with 4f in the core, so VASP calculated these cells. The undoped ones are our DFT code's.", "check_against_measurements": "This method missed its check: for six elements, differences between mean shifts were 0.32 V off, where 0.25 was allowed and predicting no change gives 0.44. That supports a large change's direction, and not its size. The other quantities are unchecked. Measured with Gd alone, in other stacks: about −0.35 V from a cap of unknown dose, though +0.11 V without the gate's silicon overlayer (Caraveo-Frescas et al., Applied Physics Letters, 2012). No measured shift was compared for Ge.", "limits": "There is no silicon channel, gate metal or fixed charge, and the layer was put at the interface by hand. The potentials have no explicit long-range electrostatics. PET-MAD's energies favour large dipoles more than r²SCAN's do, so it probably exaggerates differences between layers. The slab's free faces can set its gap. The melt's height is fixed by an assumed volume for each oxide, which the added thickness mostly repeats.", "note": "This is one small glass. Its step scatters from glass to glass by 0.6 to 1.2 V, depending on the layer, so only the mean of many is a prediction. A state's shares are of its weight inside VASP's PAW spheres, and another division would give other shares.", "zero_of_the_shifts": "The blank only adds HfO₂ to HfO₂, which should shift nothing, yet its vacuum step lies 0.26 ± 0.05 V from that of the stack with no layer, for an unknown cause. So the zero of these shifts is unsure by about that much, and those from the blank were mostly more negative than the measured ones. This layer's mean shift is negative from the blank and positive from the stack with no layer, so the calculation doesn't show which way it moves a threshold.", "threshold_shift_of_all_cells_V": {"mean": -0.176, "standard_error": 0.08, "cells": 125, "mean_from_the_stack_with_no_layer": 0.092}, "r2SCAN": {"vacuum_step_hafnia_less_silica_eV": -0.574, "slab_gap_eV": 4.087, "highest_filled_state_shares": {"O": 0.95, "Si": 0.0, "Hf": 0.05, "Ge": 0.0, "Gd": 0.0}, "lowest_empty_state_shares": {"O": 0.38, "Si": 0.01, "Hf": 0.31, "Ge": 0.22, "Gd": 0.09}, "threshold_shift_V": -0.975, "largest_force_left_eV_per_angstrom": 0.062, "dopants": {"Gd": {"effective_coordination_number": 4.43, "oxygen_bond_angstrom": 2.22, "share_of_its_oxygens_on_Si": 0.5, "share_of_its_oxygens_on_Hf": 0.3}, "Ge": {"effective_coordination_number": 3.98, "oxygen_bond_angstrom": 1.764, "share_of_its_oxygens_on_Si": 0.24, "share_of_its_oxygens_on_Hf": 0.52}}, "Si_O_Si_bridges": 44, "oxygens_on_one_Si": 8, "O_O_bonds": 0}, "structure_from_the_learned_potentials": {"cell_angstrom": [10.5, 10.5, 29.0], "elements": "O O Si O O O O O O O Si O O O Si Si O O Si Si O O Si Si O O Si O Si Si O Si Si Si Si Si O Si Si O Si O Si O O O O O Si O O O O O O Si O O O O O O O Si O O Si O O O O O Hf O O Hf O O O O O Hf Hf Hf O Hf O O O O Hf O O O Hf O O Hf Hf O O O O O O O Hf O O O Hf Hf Hf O O O O O O O O Hf O O O Hf Hf Hf O Hf O Hf O O Hf O O O O Hf Hf Hf O O Ge Gd O O O O O Gd Ge O O Ge Ge O O O O Ge O O Ge O O", "tags": "01011101001011010000100101111100011100000000010100001111011111011111100021121221221111222221221111221121121221112112212122112112122221121122122111111111111111111111111", "positions_angstrom": [[8.918, 8.432, 8.241], [3.08, 1.03, 11.54], [9.775, 1.052, 7.007], [7.862, 10.086, 9.988], [9.883, 8.434, 10.747], [5.619, 0.473, 10.987], [4.837, 8.443, 7.839], [8.516, 7.063, 12.903], [6.283, 1.078, 8.455], [0.777, 1.049, 6.42], [7.694, 6.376, 11.669], [5.702, 6.305, 5.411], [1.183, 9.693, 9.622], [4.887, 6.766, 9.833], [7.134, 6.383, 6.283], [1.658, 1.306, 12.262], [3.78, 4.45, 5.156], [2.109, 9.531, 5.295], [1.842, 8.138, 6.137], [5.511, 2.351, 7.809], [9.118, 8.445, 14.978], [2.535, 3.349, 7.11], [4.111, 5.93, 5.806], [7.651, 3.908, 10.14], [6.579, 3.515, 7.587], [1.44, 8.56, 12.125], [0.734, 0.781, 9.6], [3.667, 5.297, 11.436], [1.056, 8.354, 10.579], [8.528, 8.627, 9.787], [4.159, 5.885, 7.43], [8.142, 3.76, 7.309], [2.794, 3.078, 8.679], [0.946, 4.139, 13.266], [2.169, 5.427, 10.754], [8.98, 4.08, 14.843], [8.94, 2.442, 6.708], [2.239, 0.499, 5.993], [9.228, 8.556, 6.651], [8.087, 7.658, 5.881], [5.133, 6.892, 8.274], [8.111, 5.044, 6.284], [3.501, 2.99, 5.845], [4.367, 2.756, 8.878], [4.866, 2.257, 6.335], [0.433, 1.118, 11.175], [2.849, 6.98, 5.488], [6.077, 4.446, 10.154], [3.508, 9.333, 8.169], [3.264, 0.193, 7.274], [6.653, 6.576, 7.825], [2.259, 8.384, 7.706], [7.645, 7.428, 10.418], [1.689, 6.909, 10.14], [1.103, 5.074, 11.924], [4.135, 10.348, 11.153], [0.204, 7.961, 6.193], [2.239, 4.352, 9.533], [7.542, 2.29, 10.429], [6.138, 6.138, 12.091], [3.967, 9.246, 12.344], [1.71, 2.749, 12.897], [8.663, 4.085, 8.82], [6.846, 0.862, 9.994], [3.725, 9.704, 9.722], [8.326, 4.931, 11.231], [5.17, 5.591, 10.909], [1.892, 1.791, 9.117], [1.587, 4.705, 14.606], [9.102, 10.183, 6.398], [2.8, 1.732, 5.062], [9.939, 0.973, 8.627], [10.351, 7.997, 23.511], [5.359, 10.361, 20.084], [7.358, 2.518, 18.892], [6.851, 2.749, 23.513], [3.091, 4.02, 18.491], [1.604, 4.043, 23.885], [3.351, 1.274, 22.124], [6.004, 7.875, 18.834], [10.349, 9.249, 21.927], [3.351, 2.748, 23.511], [8.882, 9.411, 16.814], [2.09, 7.993, 16.741], [0.062, 8.128, 17.372], [6.089, 6.867, 17.121], [8.601, 1.604, 23.938], [3.351, 6.525, 22.125], [6.852, 6.524, 22.125], [8.599, 9.292, 23.885], [8.601, 5.412, 22.412], [8.683, 0.169, 20.341], [10.352, 6.526, 22.121], [1.6, 1.602, 23.935], [10.45, 0.886, 19.695], [4.949, 5.417, 20.282], [2.315, 9.767, 17.43], [10.399, 4.218, 19.813], [3.351, 7.998, 23.512], [5.1, 1.602, 23.937], [9.97, 0.334, 17.78], [10.282, 5.519, 18.271], [10.35, 1.275, 22.125], [3.564, 1.381, 18.83], [7.44, 10.275, 18.067], [5.102, 6.852, 23.937], [6.633, 4.235, 19.717], [6.85, 9.248, 21.929], [10.35, 3.999, 21.931], [6.137, 1.51, 14.013], [7.185, 9.118, 19.795], [8.554, 1.906, 17.323], [6.852, 7.997, 23.512], [2.903, 7.872, 19.097], [1.642, 5.304, 20.304], [5.097, 4.043, 23.886], [8.597, 4.044, 23.887], [1.638, 10.426, 20.207], [6.851, 1.275, 22.125], [9.384, 3.203, 16.125], [8.603, 6.852, 23.938], [5.101, 0.162, 22.412], [8.834, 7.916, 19.638], [1.208, 2.533, 20.241], [3.351, 3.998, 21.927], [3.175, 2.867, 20.062], [5.678, 1.295, 18.611], [1.6, 0.162, 22.41], [5.234, 2.753, 20.047], [5.101, 5.412, 22.413], [5.1, 9.292, 23.885], [8.599, 0.163, 22.412], [6.85, 3.997, 21.929], [6.213, 5.115, 17.934], [3.279, 9.833, 19.151], [1.599, 9.293, 23.883], [9.836, 2.638, 18.752], [8.53, 4.928, 20.262], [3.351, 9.247, 21.928], [10.351, 2.748, 23.513], [3.239, 5.96, 19.293], [1.6, 5.412, 22.413], [1.6, 6.852, 23.937], [7.395, 3.869, 14.538], [8.222, 6.932, 14.705], [2.802, 4.227, 16.25], [6.504, 2.062, 16.671], [3.724, 10.25, 14.758], [2.766, 6.133, 17.239], [1.385, 0.172, 13.424], [8.108, 7.422, 17.174], [9.954, 9.138, 13.07], [2.67, 9.35, 13.595], [4.833, 10.318, 17.469], [4.36, 7.919, 16.354], [6.077, 2.87, 15.15], [7.3, 0.254, 14.334], [9.259, 5.643, 15.211], [6.597, 6.698, 15.148], [8.572, 0.553, 15.597], [6.485, 9.491, 15.309], [4.81, 9.573, 15.914], [9.874, 3.755, 13.523], [1.851, 8.274, 14.736], [9.489, 7.021, 18.307], [4.592, 3.666, 15.344], [8.162, 10.259, 12.948]]}, "structure_after_r2SCAN": {"cell_angstrom": [10.5, 10.5, 29.0], "elements": "O O Si O O O O O O O Si O O O Si Si O O Si Si O O Si Si O O Si O Si Si O Si Si Si Si Si O Si Si O Si O Si O O O O O Si O O O O O O Si O O O O O O O Si O O Si O O O O O Hf O O Hf O O O O O Hf Hf Hf O Hf O O O O Hf O O O Hf O O Hf Hf O O O O O O O Hf O O O Hf Hf Hf O O O O O O O O Hf O O O Hf Hf Hf O Hf O Hf O O Hf O O O O Hf Hf Hf O O Ge Gd O O O O O Gd Ge O O Ge Ge O O O O Ge O O Ge O O", "tags": "01011101001011010000100101111100011100000000010100001111011111011111100021121221221111222221221111221121121221112112212122112112122221121122122111111111111111111111111", "positions_angstrom": [[8.918, 8.432, 8.241], [3.112, 1.079, 11.489], [9.775, 1.052, 7.007], [7.885, 10.097, 9.978], [9.934, 8.466, 10.708], [5.65, 0.514, 10.976], [4.837, 8.443, 7.839], [8.549, 7.16, 12.884], [6.283, 1.078, 8.455], [0.777, 1.049, 6.42], [7.725, 6.418, 11.69], [5.702, 6.305, 5.411], [1.214, 9.722, 9.56], [4.911, 6.771, 9.833], [7.134, 6.383, 6.283], [1.704, 1.384, 12.219], [3.78, 4.45, 5.156], [2.109, 9.531, 5.295], [1.842, 8.138, 6.137], [5.511, 2.351, 7.809], [9.197, 8.668, 14.918], [2.535, 3.349, 7.11], [4.111, 5.93, 5.806], [7.675, 3.93, 10.16], [6.579, 3.515, 7.587], [1.531, 8.67, 12.063], [0.739, 0.79, 9.59], [3.69, 5.307, 11.416], [1.111, 8.395, 10.546], [8.558, 8.639, 9.789], [4.159, 5.885, 7.43], [8.142, 3.76, 7.309], [2.794, 3.078, 8.679], [1.011, 4.26, 13.203], [2.21, 5.482, 10.708], [9.098, 4.314, 14.827], [8.94, 2.442, 6.708], [2.239, 0.499, 5.993], [9.228, 8.556, 6.651], [8.087, 7.658, 5.881], [5.133, 6.892, 8.274], [8.111, 5.044, 6.284], [3.501, 2.99, 5.845], [4.367, 2.756, 8.878], [4.866, 2.257, 6.335], [0.451, 1.103, 11.174], [2.849, 6.98, 5.488], [6.099, 4.454, 10.17], [3.508, 9.333, 8.169], [3.264, 0.193, 7.274], [6.653, 6.576, 7.825], [2.259, 8.384, 7.706], [7.679, 7.441, 10.413], [1.76, 6.963, 10.088], [1.12, 5.192, 11.862], [4.172, 10.39, 11.133], [0.204, 7.961, 6.193], [2.262, 4.374, 9.512], [7.574, 2.308, 10.418], [6.163, 6.177, 12.095], [4.045, 9.322, 12.352], [1.724, 2.861, 12.765], [8.663, 4.085, 8.82], [6.881, 0.881, 9.991], [3.749, 9.714, 9.718], [8.348, 4.965, 11.242], [5.2, 5.607, 10.924], [1.881, 1.813, 9.112], [1.7, 4.815, 14.519], [9.102, 10.183, 6.398], [2.8, 1.732, 5.062], [9.939, 0.973, 8.627], [10.493, 8.263, 23.403], [5.504, 10.63, 20.008], [7.485, 2.79, 18.809], [6.993, 3.015, 23.405], [3.187, 4.269, 18.491], [1.746, 4.309, 23.777], [3.493, 1.54, 22.016], [6.125, 8.158, 18.757], [10.491, 9.515, 21.819], [3.493, 3.014, 23.403], [9.01, 9.651, 16.765], [2.268, 8.212, 16.772], [0.201, 8.351, 17.263], [6.169, 7.119, 17.066], [8.743, 1.87, 23.83], [3.493, 6.791, 22.018], [6.994, 6.79, 22.017], [8.742, 9.558, 23.777], [8.743, 5.678, 22.305], [8.808, 0.441, 20.249], [10.494, 6.793, 22.014], [1.742, 1.868, 23.828], [10.587, 1.14, 19.632], [5.103, 5.688, 20.205], [2.463, 10.026, 17.362], [10.547, 4.471, 19.731], [3.493, 8.264, 23.405], [5.243, 1.868, 23.829], [10.1, 0.563, 17.736], [10.425, 5.749, 18.173], [10.492, 1.541, 22.017], [3.703, 1.619, 18.77], [7.569, 10.537, 17.984], [5.244, 7.118, 23.829], [6.773, 4.491, 19.635], [6.992, 9.514, 21.821], [10.492, 4.265, 21.823], [6.322, 1.781, 13.924], [7.311, 9.397, 19.713], [8.688, 2.123, 17.288], [6.994, 8.263, 23.404], [2.987, 8.112, 18.96], [1.753, 5.609, 20.217], [5.239, 4.309, 23.778], [8.74, 4.31, 23.779], [1.792, 10.702, 20.119], [6.993, 1.541, 22.018], [9.497, 3.422, 16.097], [8.745, 7.118, 23.83], [5.243, 0.428, 22.304], [8.958, 8.23, 19.472], [1.35, 2.8, 20.164], [3.493, 4.264, 21.82], [3.313, 3.068, 20.021], [5.813, 1.57, 18.536], [1.742, 0.428, 22.302], [5.366, 3.035, 19.948], [5.243, 5.678, 22.305], [5.242, 9.558, 23.778], [8.742, 0.429, 22.304], [6.993, 4.263, 21.822], [6.313, 5.363, 17.861], [3.423, 10.085, 19.07], [1.741, 9.559, 23.776], [9.948, 2.868, 18.722], [8.676, 5.195, 20.156], [3.493, 9.513, 21.82], [10.493, 3.014, 23.405], [3.39, 6.195, 19.232], [1.742, 5.679, 22.305], [1.742, 7.118, 23.83], [7.509, 4.167, 14.518], [8.312, 7.136, 14.702], [2.916, 4.385, 16.213], [6.654, 2.296, 16.601], [3.838, 10.534, 14.687], [3.034, 6.343, 17.168], [1.468, 0.293, 13.424], [8.212, 7.643, 17.071], [10.049, 9.316, 13.002], [2.793, 9.517, 13.623], [4.97, 10.615, 17.396], [4.493, 8.217, 16.307], [6.224, 3.112, 15.087], [7.451, 0.493, 14.263], [9.402, 5.874, 15.187], [6.672, 6.935, 15.111], [8.724, 0.768, 15.541], [6.602, 9.748, 15.224], [4.938, 9.864, 15.844], [9.944, 3.921, 13.5], [2.024, 8.434, 14.761], [9.613, 7.25, 18.187], [4.714, 3.865, 15.274], [8.282, 10.507, 12.851]]}, "run_times": ["melt and quench of 2 cells with the learned potential PET-MAD, 64 runs (167 atoms): 2,115 to 6,260 s each on 4 vCPUs (AMD EPYC, Intel Xeon).", "r²SCAN relaxation in VASP, 127 runs (167 atoms): 898 to 16,058 s each on 16 vCPUs (AMD EPYC, Intel Xeon).", "HSE06 single point in VASP, 4 runs (167 atoms): 1,691 to 2,529 s each on 16 vCPUs (AMD EPYC).", "r²SCAN relaxation in VASP, with no result as it passed its time limit: 24,004 s on 16 vCPUs (AMD EPYC)."]}